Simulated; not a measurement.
{"formula": "Tl5I3Br2", "space_group": "C2/m", "property": "Bader charges", "method": {"name": "r²SCAN+rVV10, with Bader's analysis of the density", "program": "our DFT code", "known_error": "In our tests on over 100 crystals, our DFT code's and VASP's mean charges of an element differed by 0.01 e in the median, and by about 0.3 e at most, in perchlorates, where our DFT code's match a calculation with all the electrons."}, "notes": ["A Bader charge is not an oxidation state: in a salt it's usually smaller, and in an alloy it also counts how the atoms share the space.", "Our own script averages the atoms' charges, and gives any maximum of the density on a bond between two like atoms of a non-metal or metalloid to those atoms.", "The values leave out spin–orbit coupling.", "The remaining notes are on the crystal's structure and ground state.", "Without spin–orbit coupling, the gap in r²SCAN+rVV10 of a halide of Tl or Pb is typically about 10% too narrow.", "With spin–orbit coupling a gap in r²SCAN+rVV10 is usually too narrow, so it needn't be nearer the real one than the gap without."], "structure": {"cell": {"a": 16.024, "b": 4.85, "c": 11.555, "beta": 118.93}, "sites": [["Tl", "2a", 0, 0, 0], ["Tl", "4i", 0.1942, 0, 0.8185], ["Tl", "4i", 0.4039, 0, 0.6147], ["I", "2c", 0, 0, 0.5], ["I", "4i", 0.2118, 0, 0.2991], ["Br", "4i", 0.4042, 0, 0.092]], "relaxed_in": "r²SCAN+rVV10", "starting_structure": "a calculated one from the Alexandria database"}, "values": {"mean_charges_e": {"Tl": 0.62, "I": -0.59, "Br": -0.67}, "mean_basin_volumes_Å3": {"Tl": 33.3, "I": 49.5, "Br": 39.0}}, "ground_state": {"method": "r²SCAN+rVV10", "program": "our DFT code", "energy_above_hull_meV_per_atom": 27, "magnetic_order": "none"}, "run_times": {"this_property": ["Our DFT code, r²SCAN+rVV10 single point with Bader charges (10 atoms, 108 k-points): 12 s on 16 vCPUs (Intel Xeon)."]}}